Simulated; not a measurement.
{"property": "migration barrier of a dopant or an impurity", "host": "Nb", "host_structure": "bcc", "guest": "Ag", "defect": "Ag on a site of Nb, paired with a vacancy of Nb", "definition": "The highest point of the lowest path that was found on which the guest can travel without end in at least one direction, counted from the defect's lowest form (a form is a relaxed local minimum). As for diffusion in equilibrium, the path needn't pass through that form, though a guest that starts there has to get out of it first. Only paths on which the vacancy stays within 4.7 Å of the guest's site count, so the path has any way that the vacancy needs round the guest as well as their exchange. It leaves out the energy to form the vacancy.", "method": "Plane-wave PAW DFT in our DFT code, on the host's r²SCAN lattice, with the supercell fixed and all atoms free. Forms were relaxed from many starts and joined by climbing-image elastic bands, in r²SCAN at 420 eV, in 128 sites with 2×2×2 k-points. In all it took 8 relaxations and 9 bands in r²SCAN. r²SCAN's barrier is from single points on the deciding structures, at 520 eV with 4×4×4 k-points. It has no spin polarisation. There is no zero-point, thermal, spin–orbit or added dispersion term.", "known_errors": "r²SCAN missed 10 measured activation energies of solutes in Cu and Al by 0.23 eV on average (at worst 0.56 too low). No other host was checked. The search can miss a lower form or path. A second one, with other random starts and twice the effort, moved 3 of 97 barriers by over 0.1 eV. VASP, on the same structures, came within 0.02 eV of 18 r²SCAN barriers of closed-shell defects in hosts with a gap, on average, and 0.11 at worst.", "migration_barrier_eV": {"r2SCAN": 0.68}, "r2SCAN_barrier_is_for_travel": "in all three dimensions", "highest_hop_in_which_the_guest_moves": {"top_over_the_lowest_form_eV": {"r2SCAN": 0.68}, "top_over_its_own_lower_end_in_r2SCAN_as_relaxed_eV": 0.67}, "diffusion_by_thermal_vacancies": {"about": "The activation energy is the formation energy, less the binding (positive if they attract), plus the migration barrier, all in r²SCAN.", "r2SCAN_vacancy_formation_eV": 2.82, "r2SCAN_binding_of_the_lowest_pair_eV": 0.21, "r2SCAN_activation_energy_eV": 3.29}, "directions": {"about": "These are r²SCAN's as relaxed, and those by extent count from form A. Directions and planes are in the conventional cell, and stand for their equivalents, which together may span more dimensions than one path does. All but the lowest had a lighter search, and so are upper bounds.", "r2SCAN_barriers_by_extent_of_travel_eV": {"in all three dimensions": 0.76}}, "path": {"about": "Structures and energies here are r²SCAN's as relaxed, before the final single points, and energies count from form A. A letter stands for all of a form's copies by symmetry, and a hop may be taken either way. Up to five of the lowest forms are listed, with those on the path. Other atoms than those named may lie well off their sites.", "forms": {"A": {"r2SCAN_energy_eV": 0.0, "is": "Ag on a site of Nb, with a site of Nb empty 3.3 Å from its own. Nearest to the guest are 8 Nb at 2.88 to 2.90 Å and 5 Nb at 3.23 to 3.26 Å."}, "B": {"r2SCAN_energy_eV": 0.09, "is": "Ag on a site of Nb, with a site of Nb empty 2.9 Å from its own. Nearest to the guest are 7 Nb at 2.91 to 2.92 Å and 6 Nb at 3.17 to 3.33 Å."}, "C": {"r2SCAN_energy_eV": 0.24, "is": "Ag on a site of Nb, with a site of Nb empty 4.7 Å from its own. Nearest to the guest are 8 Nb at 2.89 to 2.96 Å and 6 Nb at 3.27 to 3.33 Å."}}, "hops": [{"hop": 1, "between": ["B", "A"], "largest_moves": "Nb by 2.6 Å", "r2SCAN_energies_along_it_eV": [0.09, 0.13, 0.35, 0.61, 0.49, 0.19, 0.02, 0.0]}, {"hop": 2, "between": ["B", "B"], "largest_moves": "Ag by 2.7 Å", "r2SCAN_energies_along_it_eV": [0.09, 0.13, 0.53, 0.76, 0.6, 0.27, 0.13, 0.09], "is_the_highest": true}], "a_sequence_of_hops_that_repeats": [1, 2, 1], "at_the_highest_saddle": "Nearest to the guest are 6 Nb at 2.88 Å and at least 6 Nb at 3.45 Å."}, "r2SCAN_as_relaxed_by_sites_in_the_supercell_eV": {"128": 0.76}, "structures": {"about": "The cells are the host's r²SCAN ones. The atoms are those within 4.5 Å of the guest, in Å from it, as r²SCAN relaxed them. The saddle needn't lie beside the lowest form.", "space_group": "Im-3m (229)", "conventional_cell_ang": [[3.303, 0.0, 0.0], [0.0, 3.303, 0.0], [0.0, 0.0, 3.303]], "supercell_ang": [[0.0, 13.213, 0.0], [13.213, 0.0, 0.0], [0.0, 0.0, -13.213]], "lowest_form": ["Ag 0.00 0.00 0.00", "Nb -1.61 -1.69 1.69", "Nb -1.61 1.69 -1.69", "Nb -1.61 -1.69 -1.69", "Nb -1.61 1.69 1.69", "Nb 1.82 -1.59 1.59", "Nb 1.82 1.59 -1.59", "Nb 1.82 1.60 1.60", "Nb 1.82 -1.60 -1.60", "Nb -3.23 0.00 0.00", "Nb 0.07 -3.26 0.00", "Nb 0.07 3.26 0.00", "Nb 0.07 0.00 3.26", "Nb 0.07 0.00 -3.26"], "highest_saddle": ["Ag 0.00 0.00 0.00", "Nb 0.84 -2.62 -0.85", "Nb 2.62 -0.84 0.84", "Nb 0.85 0.84 2.62", "Nb -0.84 -0.84 -2.62", "Nb -0.84 2.62 0.84", "Nb -2.62 0.85 -0.84", "Nb 0.91 -2.35 2.35", "Nb -2.35 -2.35 -0.91", "Nb -2.35 0.91 2.35", "Nb 2.35 2.35 0.91", "Nb -0.91 2.35 -2.35", "Nb 2.35 -0.91 -2.36", "Nb 2.27 2.27 -2.27", "Nb -2.27 -2.27 2.27", "Nb -0.73 -0.73 4.12", "Nb -0.73 -4.12 0.73", "Nb 4.12 0.73 -0.73", "Nb -4.13 -0.73 0.73", "Nb 0.73 4.13 -0.73", "Nb 0.73 0.73 -4.13"]}, "warnings_in_any_run_including_those_set_aside": {"cutoff_below_recommended": "The cutoff of 420 eV is below the recommended 500 eV."}, "run_times": ["a stretch of the search, which is many r²SCAN relaxations and elastic bands, in our DFT code (127 atoms): 6,557 s on 32 vCPUs (AMD EPYC).", "r²SCAN single point, at the higher cutoff and on the finer mesh, in our DFT code, 5 runs (127 atoms): 483 to 613 s each on 16 vCPUs (AMD EPYC).", "r²SCAN relaxation and single point of a cell without the pair, in our DFT code, 3 runs (127 to 128 atoms): 572 to 763 s each on 16 vCPUs (AMD EPYC)."]}